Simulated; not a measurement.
{"material": "P4/mcc NbTe₄(100) on Im-3m Cr(100)", "family": "joints between two conductors", "design": {"substrate": "Cr", "film": "NbTe4", "fit": 1}, "method": "One abrupt interface between two stoichiometric slabs in vacuum, at 0 K, with the film strained to the substrate. Indices are on the axes of each space group's standard setting. Each crystal was relaxed beforehand in r²SCAN+rVV10 in VASP. The learned potential PET-MAD ranked its faces and endings, and with D3 chose the arrangement, and but for magnetic metals and some other magnets set the film's thinning and inner displacements and each slab's far face, which DFT holds as they are. r²SCAN+rVV10 in our DFT code (PAW, 480 eV, dipole correction) relaxed up to 6 Å on each side of the interface, and the same atoms of each slab alone, for up to three pairs of endings. The values are those of the pair with the highest work of separation less the cost of its two cuts, which is the potential's less what the bare slabs gain in DFT.", "check_against_measurements": {"summary": "The works were compared with published values for 30 pairs. The 6 pairs of solid elements, whose values rest on estimated surface energies, were 0.27 J/m² off (root mean square), but the 24 of a metal on a carbide, nitride or boride, mostly measured as liquid drops and then raised by 28% (the median by which the solid metals' calculated surface energies exceed their liquids' measured surface tensions), were 1.3 J/m² too high on average, and their differences hardly beat predicting none (1.15 against 1.26 J/m²). The work functions of 41 faces, nearly all of elements, were 0.31 eV off, and 0.11 eV too low on average. Works between other compounds, and the distance, are unchecked. About a fifth of the library was added after this comparison: most of its magnets, ordered alloys and semimetals, every crystal of over 24 atoms, and those with Pr, Nd or a noble gas.", "properties": {"work of separation": {"bar": "missed, with an error in a change of 1.18 J/m², against a bar of 0.45 and 1.44 for predicting no change", "least_change_taken_as_resolved": "1.45 J/m²"}, "contact potential": {"bar": "missed, with an error in a change of 0.41 eV, against a bar of 0.30 and 0.82 for predicting no change", "least_change_taken_as_resolved": "0.45 eV"}}}, "warnings": ["r²SCAN makes chromium's moments several times too large, and its real order is a spin-density wave, so these values needn't be real chromium's.", "Chromium's calculated lattice constant is 2.3% over the measured one, so the strains aren't real chromium's.", "Nothing tests how far the two crystals would react in time, or whether this interface could be grown. Other faces, endings or oxygen contents can give very different values."], "caution": "Some of these results are doubtful; see the notes after them.", "substrate": {"formula": "Cr", "space_group": "Im-3m", "lattice_lengths_A": [2.951, 2.951, 2.951], "face": "(100)", "cells_in_the_ending": 1, "outer_planes_before_relaxing": "Cr, Cr at 1.5 Å, Cr at 3.0 Å", "space_group_note": "The group is that without the spins. The cell was relaxed in a magnetic order of lower symmetry.", "bare_work_function_eV": 3.81}, "film": {"formula": "NbTe4", "space_group": "P4/mcc", "lattice_lengths_A": [6.55, 6.55, 6.895], "face": "(100)", "cells_in_the_ending": 1, "outer_planes_before_relaxing": "Te₂, Te₂ at 1.2 Å, Nb₂ at 2.1 Å", "on_the_relaxed_bare_face": "each element's outermost atom lies at a depth of 0.0 Å for Te and 2.3 Å for Nb", "note": "The lattice lengths are the unstrained crystal's, and the bare levels the strained film's.", "bare_work_function_eV": 4.88}, "fit": "1 cell of NbTe₄(100) on 5 of Cr(100), with [001] along [012], in 43.5 Å² and 60 atoms; the film is strained by +0.7% and −4.3% in the plane and +0.6% along its normal", "values": {"work_of_separation_J_per_m2": 1.56, "shortest_distance_across_A": 2.61, "contact_potential_eV": 1.07}, "standard_errors": {}, "definitions": {"work_of_separation_J_per_m2": "The energy to part the interface into two relaxed slabs, with the film still strained.", "shortest_distance_across_A": "The shortest distance between an atom of the substrate and one of the film.", "contact_potential_eV": "The film's work function less the substrate's, on the bare faces that join."}, "search": ["the learned potential PET-MAD, with D3's dispersion, relaxed 32 placings, and has a work of separation of 2.56 J/m² for this one", "Cr ends, before relaxing and in one cell of its face, in Cr, Cr at 1.5 Å, Cr at 3.0 Å", "NbTe₄ ends, before relaxing and in one cell of its face, in Te₂, Te₂ at 1.2 Å, Nb₂ at 2.1 Å", "the potential has no spin, and was given V in place of Cr", "in the search, magnetic Cr kept its bulk's structure throughout"], "other_endings": [], "bonding": "shortest distance across 2.61 Å (Te–Cr, the film's atom first); contacts within 1.17 times their covalent radii and 0.7 Å of both atoms' shortest: Te–Cr 32.2 per nm² at 2.61–3.24 Å", "magnetism": ["bulk Cr is antiferromagnetic, with 2.7 µB on Cr, which came lowest from 3 collinear starts in VASP's r²SCAN before it was relaxed, by 293 meV for each magnetic atom; longer and non-collinear orders weren't tried, and the real crystal's may differ", "in our DFT code's spheres, which differ from VASP's, its magnetic atoms nearest the interface have 2.7 to 3.1 µB on Cr, against 3.3 µB on Cr at the bare face; inside the slab they have 2.5 µB on Cr", "Cr's cells are counted as magnetic ones, and its slab's moments needn't cancel", "with spins started as in the bulk, the joined cell has −2.5 µB, and its parts 0.0"], "moments_of_the_structures_atoms_bohr_magnetons": [-3.29, 2.66, -2.49, 2.52, -2.52, 2.53, -2.63, 2.82, -3.29, 2.66, -2.49, 2.52, -2.53, 2.51, -2.65, 2.95, -3.29, 2.66, -2.48, 2.52, -2.51, 2.51, -2.54, 3.07, -3.28, 2.66, -2.48, 2.52, -2.52, 2.52, -2.61, 2.66, -3.28, 2.66, -2.48, 2.52, -2.52, 2.52, -2.57, 3.04, -0.0, 0.0, -0.0, -0.0, -0.0, -0.0, -0.0, 0.0, -0.01, -0.0, -0.01, 0.0, -0.0, 0.01, 0.34, -0.08, -0.13, -0.07, -0.12, -0.11], "structure": {"cell_A": [[2.951, 5.902, 0.0], [-5.902, 2.951, 0.0], [0.0, 0.0, 35.84]], "symbols": "Cr Cr Cr Cr Cr Cr Cr Cr Cr Cr Cr Cr Cr Cr Cr Cr Cr Cr Cr Cr Cr Cr Cr Cr Cr Cr Cr Cr Cr Cr Cr Cr Cr Cr Cr Cr Cr Cr Cr Cr Te Te Te Te Nb Nb Te Te Te Te Te Te Te Te Nb Nb Te Te Te Te", "substrate_atoms": 40, "positions_from_the_learned_potential_A": [[-1.48, 4.43, 6.52], [-2.95, 2.95, 8.0], [-1.48, 4.43, 9.48], [-2.95, 2.95, 10.95], [-1.48, 4.43, 12.43], [-2.95, 2.95, 13.9], [-1.48, 4.43, 15.38], [-2.95, 2.95, 16.85], [-1.48, 7.38, 6.52], [-2.95, 5.9, 8.0], [-1.48, 7.38, 9.48], [-2.95, 5.9, 10.95], [-1.48, 7.38, 12.43], [-2.95, 5.9, 13.9], [-1.48, 7.38, 15.38], [-2.95, 5.9, 16.85], [-4.43, 4.43, 6.52], [0.0, 0.0, 8.0], [-4.43, 4.43, 9.48], [0.0, 0.0, 10.95], [-4.43, 4.43, 12.43], [0.0, 0.0, 13.9], [-4.43, 4.43, 15.38], [0.0, 0.0, 16.85], [1.48, 4.43, 6.52], [-0.0, 2.95, 8.0], [1.48, 4.43, 9.48], [-0.0, 2.95, 10.95], [1.48, 4.43, 12.43], [-0.0, 2.95, 13.9], [1.48, 4.43, 15.38], [-0.0, 2.95, 16.85], [-1.48, 1.48, 6.52], [-0.0, 5.9, 8.0], [-1.48, 1.48, 9.48], [-0.0, 5.9, 10.95], [-1.48, 1.48, 12.43], [-0.0, 5.9, 13.9], [-1.48, 1.48, 15.38], [-0.0, 5.9, 16.85], [-2.41, 4.46, 29.32], [0.18, 6.87, 29.31], [0.02, 3.25, 28.2], [-2.26, 8.08, 28.2], [-2.59, 2.72, 27.07], [-1.12, 5.67, 27.07], [-3.81, 5.17, 26.19], [1.58, 6.16, 26.2], [-0.93, 3.72, 24.93], [-1.31, 7.6, 24.93], [-2.81, 4.67, 22.76], [0.62, 6.7, 22.91], [0.05, 3.2, 21.47], [-2.34, 8.11, 21.66], [-2.68, 2.62, 20.78], [-1.02, 5.78, 20.86], [-4.55, 4.85, 18.73], [1.43, 6.23, 19.43], [-1.38, 4.13, 18.58], [-1.49, 7.4, 18.49]], "relaxed_positions_A": [[-1.48, 4.43, 6.52], [-2.95, 2.95, 8.0], [-1.48, 4.43, 9.48], [-2.95, 2.95, 10.95], [-1.47, 4.43, 12.43], [-2.95, 2.95, 13.9], [-1.47, 4.44, 15.39], [-2.96, 2.94, 16.8], [-1.48, 7.38, 6.52], [-2.95, 5.9, 8.0], [-1.48, 7.38, 9.48], [-2.95, 5.9, 10.95], [-1.48, 7.38, 12.43], [-2.95, 5.91, 13.92], [-1.49, 7.38, 15.41], [-2.98, 5.87, 16.95], [-4.43, 4.43, 6.52], [0.0, 0.0, 8.0], [-4.43, 4.43, 9.48], [0.0, 0.0, 10.95], [-4.43, 4.43, 12.43], [-0.0, 0.0, 13.93], [-4.42, 4.43, 15.39], [-0.04, 0.06, 16.99], [1.48, 4.43, 6.52], [0.0, 2.95, 8.0], [1.48, 4.43, 9.48], [0.0, 2.95, 10.95], [1.48, 4.43, 12.43], [0.0, 2.96, 13.91], [1.48, 4.43, 15.41], [0.04, 2.95, 16.84], [-1.48, 1.48, 6.52], [0.0, 5.9, 8.0], [-1.48, 1.48, 9.48], [0.0, 5.9, 10.95], [-1.47, 1.48, 12.43], [0.0, 5.91, 13.92], [-1.47, 1.48, 15.4], [0.05, 5.91, 16.96], [-2.4, 4.36, 29.54], [0.18, 6.76, 29.53], [0.02, 3.14, 28.43], [-2.26, 7.97, 28.42], [-2.59, 2.61, 27.29], [-1.11, 5.56, 27.29], [-3.81, 5.06, 26.41], [1.58, 6.05, 26.42], [-0.93, 3.62, 25.15], [-1.3, 7.49, 25.15], [-2.79, 4.53, 22.92], [0.53, 6.6, 23.04], [0.03, 3.13, 21.59], [-2.44, 8.02, 21.76], [-2.7, 2.53, 20.91], [-1.1, 5.68, 20.97], [-4.6, 5.05, 19.01], [1.39, 6.11, 19.66], [-1.47, 3.99, 18.69], [-1.43, 7.46, 18.64]], "largest_force_eV_per_A": 0.068}, "notes_on_the_results": {"warnings": ["The joined cell has rearranged, moving an atom of Te in NbTe₄ by 1.2 Å, and another search could end elsewhere."]}, "run_times": ["structure search with the learned potential PET-MAD and D3 (60 atoms): 126 s on 16 vCPUs (AMD EPYC).", "r²SCAN+rVV10 relaxation of a slab in our DFT code, 3 runs (20 to 60 atoms): 66 to 1,562 s each on 16 vCPUs (Intel Xeon).", "r²SCAN+rVV10 single point of a slab in our DFT code, 3 runs (20 to 60 atoms): 28 to 553 s each on 16 vCPUs (AMD EPYC, Intel Xeon)."]}